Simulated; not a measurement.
{"formula": "LiNO3·3H2O", "space_group": "Cmcm", "property": "refractive index and optical absorption", "method": {"name": "r²SCAN+rVV10 by independent particles, moved to HSE06's gap, without excitons, local fields, phonons or spin–orbit coupling", "program": "dft", "known_error": "In our tests on 54 crystals with direct gaps over 1.2 eV, it missed the refractive index measured below the gap by 3% on average, while Abbe numbers were about a quarter too high, and absorption near the edge was often only half the measured."}, "notes": ["Local fields would lower the index and the absorption most for light polarised perpendicular to its chains.", "The nitrate ion also absorbs light near 4.1 eV, by an excitation within the ion, which a band gap leaves out (in water at 303 nm: Holliman et al., 2017, Sci. Rep. 7, 11105).", "Coordinates of k are in the reciprocal axes of the conventional cell.", "The remaining notes are on the crystal's structure and ground state.", "The gap in r²SCAN+rVV10 is typically 20 to 30% too narrow, by our tests."], "structure": {"cell": {"a": 6.492, "b": 12.566, "c": 5.933}, "sites": [["Li", "4a", 0, 0, 0], ["N", "4c", 0, 0.2161, 0.25], ["H", "8f", 0, 0.3056, 0.6195], ["H", "8g", 0.186, 0.5408, 0.25], ["H", "8g", 0.2041, 0.4171, 0.25], ["O", "4c", 0, 0.3168, 0.25], ["O", "4c", 0, 0.6476, 0.25], ["O", "8f", 0, 0.1684, 0.066], ["O", "8g", 0.2152, 0.982, 0.25]], "relaxed_in": "r²SCAN+rVV10", "starting_structure": "a measured one from the Crystallography Open Database"}, "values": {"refractive_index_at_long_wavelengths": 1.51, "electronic_permittivity": 2.28, "refractive_index_at_589_nm": 1.52, "refractive_index_at_589_nm_by_polarisation": {"along a": 1.39, "along b": 1.59, "along c": 1.57}, "birefringence_at_long_wavelengths": 0.188, "birefringence_at_589_nm": 0.2, "abbe_number": 50, "onset_of_direct_absorption_at_1_per_μm_eV": 5.92, "onset_above_band_gap_eV": 0.46, "onset_of_direct_absorption_at_10_per_μm_eV": 6.74, "direct_absorption_at_589_nm_per_μm": 0, "efficiency_of_an_ideal_solar_cell_0.5_μm_thick_by_direct_absorption_percent": 0.0}, "measured": ["Measured: refractive index 1.365 (single crystal, at 589 nm, least principal value).", "Measured: refractive index 1.49 (single crystal, at 589 nm, middle principal value).", "Measured: refractive index 1.523 (single crystal, at 589 nm, greatest principal value)."], "ground_state": {"method": "r²SCAN+rVV10", "program": "dft", "energy_above_hull_meV_per_atom": 1, "magnetic_order": "none"}, "notes_on_the_results": {"notes": ["Every transition is moved up by 1.52 eV, which makes the least direct gap 5.58 eV, as in HSE06. The band gap in HSE06 is 5.45 eV, and without phonons nothing is absorbed between the two.", "The transition across r²SCAN+rVV10's least direct gap, at a point near k = (0, 0.83, 0), is forbidden or nearly so: its Kane energy 2|p|²/m is under 0.01 eV. The first transition at that point whose mean Kane energy is 1 eV or more lies 1.19 eV higher.", "Direct absorption that is under 1 per μm, but can still matter in a thick piece, begins at the least direct gap of 5.58 eV.", "Some polarisation reaches 1 per μm at 5.89 eV, and at 6.96 eV all of them do, a spread of 1.07 eV. By axis, it is first reached at 6.96 eV along a, 6.24 eV along b and 5.89 eV along c.", "Up to 13 eV, the mean ε₂, smoothed, has a peak of 5.2 at 7.1 eV.", "The onsets share the error of HSE06's gap. In our tests on crystals other than halides to which it gave 4 to 6 eV, HSE06 missed 14 measured band gaps by 0.4 eV on average, nearly always too narrow, and 28 edges of absorption by as much, either way.", "The remaining notes are on the crystal's structure and ground state.", "Its volume ends 7% smaller than in the measured structure from which it began. The calculation leaves out thermal and zero-point expansion."]}, "run_times": {"this_property": ["HSE06 single point with band energies (28 atoms, 36 k-points, bands at 5 k-points): 15 s on 16 vCPUs (AMD EPYC).", "r²SCAN+rVV10 single point with independent-particle optics, 2 runs (28 atoms, 96 k-points): 10 s (1 k-point for the optics, 41 empty bands) and 47 s (63 empty bands) on 16 vCPUs (AMD EPYC).", "Together these used 19 vCPU-minutes."]}}